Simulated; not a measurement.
{"formula": "FeVSe2", "space_group": "P2_1/c", "property": "effective masses", "method": {"name": "r²SCAN+rVV10 without spin–orbit coupling or phonons, as the bare bands' conductivity masses, averaged over each edge's carriers at 300 K", "program": "The DFT code and BoltzTraP2 26.3.1", "known_error": "We have no test on magnets, whose masses depend strongly on the functional."}, "notes": ["The layers lie in the bc plane.", "A carrier's mass is the harmonic mean over directions.", "The distance to the next band is the least at one k-point, among the states within 0.1 eV of the edge.", "The moments are held in their order, which a real crystal may have lost at 300 K. Another order, even of nearly the same energy, can halve or double a heavy mass.", "Values are capped at 50 mₑ. A heavier mass is only rough, and the interpolation's noise can make it far too light.", "The remaining notes are on the crystal's structure and ground state.", "r²SCAN's large moments can open a gap in a chalcogenide or pnictide of Fe, Co or Ni that is really a metal, as FeSe is, though a real gap may also be over twice as wide.", "r²SCAN+rVV10 can choose the wrong magnetic order, or give one to a crystal that really has none.", "r²SCAN puts the magnetic metals Cr, Fe and Co too low in energy beside many of their compounds, so this crystal's energy above the hull may be too high."], "caution": "Some of these results are doubtful; see the notes after them.", "values": {"electron_mass_mₑ": 1.4, "electron_masses_by_direction_mₑ": {"along c": 0.58, "along b": 2.2, "normal to the bc plane": "over 50"}, "electron_mass_within_layers_mₑ": 0.92, "electron_density_of_states_mass_mₑ": 2.1, "effective_density_of_conduction_states_at_300_K_per_cm3": 7.7e+19, "distance_to_the_next_conduction_band_of_its_spin_eV": 0.15, "hole_mass_mₑ": 1.6, "hole_masses_by_direction_mₑ": {"along c": 0.86, "along b": 1.4, "normal to the bc plane": "over 50"}, "hole_mass_within_layers_mₑ": 1.1, "hole_density_of_states_mass_mₑ": 2.1, "effective_density_of_valence_states_at_300_K_per_cm3": 7.5e+19, "distance_to_the_next_valence_band_of_its_spin_eV": 0.25}, "structure": {"cell": {"a": 7.512, "b": 6.078, "c": 7.897, "beta": 118.32}, "sites": [["Fe", "4e", 0.132, 0.1272, 0.0662], ["V", "4e", 0.026, 0.5421, 0.819], ["Se", "4e", 0.2106, 0.733, 0.1443], ["Se", "4e", 0.3051, 0.2457, 0.3954]], "relaxed_in": "r²SCAN+rVV10", "starting_structure": "a guess, made by putting other elements into a known structure and scaling its cell"}, "ground_state": {"method": "r²SCAN+rVV10", "program": "dft", "energy_above_hull_meV_per_atom": 81, "magnetic_order": "antiferromagnetic", "kind_of_order_is_decided_in_this_method": false}, "notes_on_the_results": {"notes": ["Electrons: 0.58 mₑ along c, 2.16 along b and 430 normal to the bc plane, with a harmonic mean of 1.37. Within the layers the mass runs from 0.58 mₑ along c to 2.16 along b, with a harmonic mean of 0.92. Their density-of-states mass, with all bands and valleys, is 2.11 mₑ. At the edge's own wavevector, the next band of its spin lies 0.24 eV higher. Among the states within 0.1 eV of the edge, that vertical distance falls to about 0.15 eV.", "Holes: 0.86 mₑ along c, 1.37 along b and 4600 normal to the bc plane, with a harmonic mean of 1.58. Within the layers the mass runs from 0.86 mₑ along c to 1.37 along b, with a harmonic mean of 1.06. Their density-of-states mass, with all bands and valleys, is 2.08 mₑ. At the edge's own wavevector, the next band of its spin lies 0.40 eV lower. Among the states within 0.1 eV of the edge, that vertical distance falls to about 0.25 eV.", "The gap of these bands, 0.22 eV, is well under HSE06's, 1.00, but HSE06 can overstate the gaps of such compounds, so either may be the nearer.", "The real crystal may be a metal, without these band edges.", "The magnetic cell is twice as large as the crystal's primitive cell. That folds the bands, so the next band can be the same one, brought from another wavevector.", "The remaining notes are on the crystal's structure and ground state.", "The magnetic order is undecided, since the lowest states are too close to rank with confidence."]}, "run_times": {"this_property": ["r²SCAN+rVV10 single point with band energies, 7 runs (32 atoms, 60 k-points, spin-polarised): from 51 s (bands at 30 k-points) to 4.2 min (bands at 253 k-points) on 16 vCPUs (AMD EPYC), summing to 19 min.", "BoltzTraP2, band interpolation and Boltzmann transport (32 atoms, 18 bands, 413 irreducible k-points): 5 s on 4 vCPUs (Intel Xeon).", "Together these used 5.1 vCPU-hours."]}}